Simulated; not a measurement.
{"formula": "CaIn2F8", "space_group": "C2/m", "property": "point defect", "of": {"defect": "Ni on In's site"}, "method": {"name": "r²SCAN supercell at one k-point, searched from several starting structures in PBEsol, corrected for its size, and set against HSE06's band edges", "program": "VASP 6.6.1, with our DFT code for the band edges and the permittivity, and pydefect 0.10.1 for the correction", "known_error": "Twenty-nine levels of Ti to Cu, nearly all in tetrahedral semiconductors, were 0.2 eV from measured ones on average, but both in gaps of over 3.5 eV were 0.8 too high; formation energies were 0.5 eV off for Schottky and Frenkel pairs, nearly all in halides, and a like calculation of neutral oxygen vacancies was 0.8 eV off."}, "notes": ["Charges from +3 to −3 were calculated, in a supercell of 88 atoms whose images lie 11.5 Å apart. There, at one mean-value k-point, away from Γ, VASP relaxed 40 defect structures with PBEsol, and then, with r²SCAN, the best at each charge that the defect held. A relaxation stops, often at its first step in the second functional, once it is predicted to gain under 4 meV more in the first or 8 meV in the second, and that gain is counted. One that runs out of steps may have up to 50 meV left. The size correction (after Kumagai and Oba) uses a static permittivity of 5.0 to 10.6 by axis.", "Only the nearest neighbours are listed, so longer bonds may be left out.", "The remaining notes are on the crystal's structure and ground state.", "The gap of a halide in r²SCAN is typically 25 to 35% too narrow, by our tests."], "caution": "Some of these results are doubtful; see the notes after them.", "values": {"stable_charges": null, "transition_levels": null, "formation_energy_with_fermi_level_at_valence_band_top_eV": null, "formation_energy_with_fermi_level_in_mid_gap_eV": null}, "structure": {"cell": {"a": 8.886, "b": 6.689, "c": 5.512, "beta": 103.21}, "sites": [["Ca", "2a", 0, 0, 0], ["In", "4i", 0.3192, 0, 0.5561], ["F", "4i", 0.1883, 0, 0.811], ["F", "4i", 0.438, 0, 0.2683], ["F", "8j", 0.1433, 0.1921, 0.3206]], "relaxed_in": "r²SCAN", "starting_structure": "a calculated one from the Alexandria database"}, "ground_state": {"method": "r²SCAN", "program": "our DFT code", "energy_above_hull_meV_per_atom": 33, "magnetic_order": "none"}, "notes_on_the_results": {"notes": ["The band edges are HSE06's, by our DFT code, 6.9 eV apart. Aligned by the mean electrostatic potential, HSE06's valence-band top lies 1.09 eV below r²SCAN's, and its conduction-band bottom 0.37 eV above r²SCAN's, whose gap is 5.45 eV with the supercell's settings. Unless it is said below, a deep level stays put while those edges move, so its depth changes by that edge's shift.", "The defect's levels aren't settled, since at a charge of −3 a run didn't finish or didn't settle.", "The study goes on without counting those runs of the defect, so none of the numbers below is settled. That leaves no calculated state at a charge of −3, though one there may be stable. It may lie far lower, so any formation energy below may be far too high, and any charge beyond those that were calculated is a guess. As the Fermi level rises through the gap, the defect's charge goes from +2 to +1, then 0, then −1. (+2/+1) lies 0.06 eV above the valence-band top and 6.85 eV below the conduction-band bottom. (+1/0) lies 1.72 eV above the valence-band top and 5.18 eV below the conduction-band bottom. (0/−1) lies 3.45 eV above the valence-band top and 3.45 eV below the conduction-band bottom.", "At a charge of −1, with two unpaired electrons and 90% of the atoms' spin on one Ni, it has 5 F at 1.91 to 2.05 Å, where In had 7 F at 2.02 to 2.20 Å (of which 2 F are now 2.60 to 2.67 Å away), and lies 0.3 Å off the site. At a charge of 0, with three unpaired electrons and 73% of the atoms' spin on one Ni, it has 7 F at 1.85 to 2.08 Å, where In had 7 F at 2.02 to 2.20 Å. At a charge of +1, it has 6 F at 1.78 to 1.81 Å, where In had 7 F at 2.02 to 2.20 Å (of which 1 F is now 2.97 Å away), and lies 0.5 Å off the site, and 4 F atoms have moved 0.6 to 0.7 Å off their sites. At a charge of +2, with three unpaired electrons and 62% of the atoms' spin on one Ni and one F, it has 6 F at 1.75 to 1.93 Å, where In had 7 F at 2.02 to 2.20 Å (of which 1 F is now 3.24 Å away), and lies 0.4 Å off the site, and one F atom has moved 1.3 Å off its site.", "Formation energy, not settled: 0.89 eV with the Fermi level in mid-gap (−0.88 eV at the valence-band top and −2.56 eV at the conduction-band bottom), under the conditions of growth that favour the defect most, with chemical potentials, counted from the elements at 0 K, of −4.59 eV for Ni and −7.95 eV for In, in equilibrium with F₂ gas at 1000 K and 1 bar, solid InF₃ from the Materials Project and solid NiF₂ from the Materials Project. Where the energy is below zero, the defect would form until it had moved the Fermi level. These energies put the crystal 33 meV per atom above its competing phases of other formulas, so it is taken as level with them, which narrows the chemical potentials' range or fixes them.", "At a charge of −1 the defect can capture a hole from the valence-band top, which frees 3.45 eV. Its luminescence isn't settled, since its levels aren't, so these numbers are only for information. The atoms then move, by 4.9 amu^½ Å in mass-weighted distance, and give 1.60 eV to phonons, so the emission peaks at 1.85 eV. Of that relaxation, 0.54 eV is the correction for the cell's size, mostly for the ions' polarisation beyond it. The motion and its forces are only those within the cell. By the forces that set off that motion, the phonons' mean energy is 39 meV, and so the Huang–Rhys factor is 41. That makes the band 0.59 eV wide at half its height in the cold, and 0.74 eV at 300 K. The two states' parabolas cross 0.53 eV up, which is the classical barrier to capture without light. Any error in HSE06's gap passes into these energies.", "At a charge of +3 and −3 at least one starting structure didn't settle, or rearranged the whole cell, and is left out. Where Ni has a partly filled d or f shell, its levels are less sure, since r²SCAN misplaces such a shell. That near the valence-band top, and at so high a charge, (+2/+1) may not lie in the gap at all, given the error of the correction for the cell's size."]}, "run_times": {"this_property": ["Our DFT code, r²SCAN single point (11 atoms, 60 k-points): 13 s on 4 vCPUs (Intel Xeon).", "Our DFT code, HSE06 single point (11 atoms, 36 k-points): 15 s on 16 vCPUs (AMD EPYC).", "Our DFT code, r²SCAN single point with band energies (11 atoms, 147 k-points, bands at 4 k-points): 11 s on 4 vCPUs (Intel Xeon).", "Our DFT code, r²SCAN DFPT Γ-point phonons, permittivity and Born charges with their ground state (11 atoms, 60 k-points, further k-points of its own for the field's response): 20 s on 16 vCPUs (AMD EPYC).", "pydefect, finite-size charge corrections, 39 runs: 1 to 4 s each on 4 vCPUs, summing to 98 s.", "Its runs, timed or not, include those on the perfect crystal, and any on an element, but not those behind its hull of competing phases."]}}